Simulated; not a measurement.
{"formula": "FeTiWO6", "space_group": "P4_2nm", "property": "refractive index and optical absorption", "method": {"name": "r²SCAN+U by independent particles, moved to HSE06's gap, without excitons, local fields, phonons or spin–orbit coupling", "program": "dft", "known_error": "We have no test on magnets, and in our tests on 54 other crystals with direct gaps over 1.2 eV, it missed the refractive index measured below the gap by 3% on average."}, "notes": ["Those differ slightly, which adds to the error of any difference between the runs, and can by itself fail a check.", "In a magnet one shift for all transitions is crude, and those within an ion's own shell, which colour many such crystals, are missing. If p, d or f levels of W form a band edge, spin–orbit coupling mixes them, which can brighten a weak or forbidden transition, though not one that parity forbids, and can shrink the spread between polarisations.", "Spin–orbit coupling, which is left out, narrows the band gap by an estimated 0.05 eV, and may move the onsets by as much.", "The onsets share the error of HSE06's gap. In our tests on 44 magnetic insulators of 3d metals, HSE06 missed the measured gap, mostly an edge of absorption, by 0.7 eV on average, and was usually too wide.", "The remaining notes are on the crystal's structure and ground state.", "In our tests on oxides, the gap in r²SCAN with a U missed measured ones by 0.5 eV on average, and was about as often too wide as too narrow.", "r²SCAN+U can choose the wrong magnetic order, or give one to a crystal that really has none."], "caution": "Some of these results are doubtful; see the notes after them.", "values": {"refractive_index_at_long_wavelengths": 2.53, "electronic_permittivity": 6.4, "refractive_index_at_589_nm": 2.79, "refractive_index_at_589_nm_by_polarisation": {"across c": 2.75, "along c": 2.87}, "birefringence_at_long_wavelengths": 0.089, "birefringence_at_589_nm": 0.124, "abbe_number": null, "onset_of_direct_absorption_at_1_per_μm_eV": 1.85, "onset_above_band_gap_eV": 0.27, "onset_of_direct_absorption_at_10_per_μm_eV": 2.64, "direct_absorption_at_589_nm_per_μm": 3.7, "efficiency_of_an_ideal_solar_cell_0.5_μm_thick_by_direct_absorption_percent": 22.8}, "structure": {"cell": {"a": 4.691, "c": 8.964}, "sites": [["Fe", "2a", 0, 0, 0], ["Ti", "2a", 0, 0, 0.3294], ["W", "2a", 0, 0, 0.6687], ["O", "4c", 0.1867, 0.1867, 0.5022], ["O", "4c", 0.2066, 0.2066, 0.8152], ["O", "4c", 0.2109, 0.2109, 0.1779]], "relaxed_in": "r²SCAN+U (U = 2.5 eV on Fe, 1.4 eV on Ti and 3 eV on W)", "starting_structure": "a calculated one from the Alexandria database"}, "ground_state": {"method": "r²SCAN+U", "program": "dft", "energy_above_hull_meV_per_atom": 33, "magnetic_order": "antiferromagnetic"}, "notes_on_the_results": {"notes": ["Every transition is moved up by 0.33 eV, which makes the least direct gap 1.62 eV, as in HSE06. The band gap in HSE06 is 1.58 eV, and without phonons nothing is absorbed between the two.", "The transition across r²SCAN+U's least direct gap is forbidden or nearly so: its Kane energy 2|p|²/m is under 0.01 eV. The first transition at that point whose mean Kane energy is 1 eV or more lies 2.71 eV higher.", "Some polarisation reaches 1 per μm at 1.76 eV, and at 2.24 eV all of them do, a spread of 0.48 eV. By axis, it is first reached at 2.23 eV across c and 1.76 eV along c.", "Up to 9 eV, the mean ε₂, smoothed, has a peak of 9.2 at 4.5 eV.", "Light of 589 nm lies above the direct gap, so the index there is the real part of a complex one, which we haven't tested and which can change fast with the wavelength. The mean index rises by 0.2207 from 656 to 486 nm, for an Abbe number of 8.1, which doesn't count, since the crystal absorbs at or near those wavelengths.", "Sunlight (AM1.5G) offers 26.1 mA/cm² above the band gap of 1.58 eV, of which a film 500 nm thick on a mirror, with no reflection at its front, absorbs 19.4. With only the radiative loss of a perfect absorber with that gap, a film's efficiency would be 22.8%."]}, "run_times": {"this_property": ["HSE06 single point with band energies (36 atoms, 45 k-points, bands at 10 k-points, spin-polarised): 3.1 min on 32 vCPUs (AMD EPYC).", "PBEsol+U single point, 2 runs (36 atoms, 12 k-points, spin-polarised): 23 to 28 s each on 4 vCPUs (AMD EPYC).", "PBEsol+U search for the lowest filling of the orbitals (36 atoms, 12 k-points, spin-polarised, light settings): 3.2 min on 4 vCPUs (AMD EPYC).", "HSE06 single point with band energies (36 atoms, 45 k-points, bands at 10 k-points, spin-polarised): 14 min on 32 vCPUs (AMD EPYC).", "r²SCAN+U single point with independent-particle optics, 2 runs (36 atoms, 96 k-points, spin-polarised): 2.9 min (1 k-point for the optics, 104 empty bands) and 58 min (153 empty bands) on 16 vCPUs (AMD EPYC).", "Together these used 26 vCPU-hours."]}}